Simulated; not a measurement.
{"formula": "Na2HfSi2O7", "space_group": "P-1", "property": "lattice thermal conductivity", "of": {"temperature_K": 600}, "method": {"name": "the phonons' Boltzmann equation with three-phonon, four-phonon and isotope scattering, and wave-like tunnelling between branches, on forces from r²SCAN", "program": "The DFT code, phono3py 4.13 and FourPhonon 1.3, with our own scripts for the force constants", "known_error": "In our tests near 300 K, some in PBEsol, crystals that were too anharmonic for this method or had imaginary modes came out at 0.3 to 4 times the measured value."}, "notes": ["The crystal is taken as perfectly ordered, and any mixing of its elements on one kind of site, as in a solid solution, would usually lower the conductivity, and greatly if their masses differ widely.", "An element's sites are numbered in the order in which the structure lists them.", "Wavevectors q are in the reciprocal axes of the conventional cell.", "The values leave out spin–orbit coupling.", "The remaining notes are on the crystal's structure and ground state.", "The gap in r²SCAN is typically 20 to 30% too narrow, by our tests."], "caution": "Some of these results are doubtful; see the notes after them.", "values": {"conductivity_W_per_m_K": null}, "structure": {"cell": {"a": 5.43, "b": 6.558, "c": 8.839, "alpha": 70.98, "beta": 87.72, "gamma": 86.04}, "sites": [["Na", "2i", 0.2399, 0.3875, 0.1057], ["Na", "2i", 0.2604, 0.1539, 0.5072], ["Hf", "2i", 0.2783, 0.7925, 0.2725], ["Si", "2i", 0.1867, 0.5606, 0.6643], ["Si", "2i", 0.2737, 0.8516, 0.8549], ["O", "2i", 0.0363, 0.0092, 0.7863], ["O", "2i", 0.0978, 0.5062, 0.326], ["O", "2i", 0.2196, 0.6139, 0.8348], ["O", "2i", 0.2167, 0.7804, 0.5138], ["O", "2i", 0.3218, 0.7849, 0.0438], ["O", "2i", 0.3879, 0.3713, 0.6627], ["O", "2i", 0.4738, 0.0701, 0.2463]], "relaxed_in": "r²SCAN", "starting_structure": "a calculated one from the Materials Cloud three-dimensional crystals database, as copied in the data set Massive Atomic Diversity"}, "ground_state": {"method": "r²SCAN", "program": "dft", "energy_above_hull_meV_per_atom": 0, "magnetic_order": "none"}, "notes_on_the_results": {"notes": ["The conductivity isn't settled, since at 600 K the calculated widths of its phonons are on average 8.4% of their frequencies, and we trust this perturbation theory only up to 8%. Without four-phonon scattering, whose calculated rates are unsure once they are so high, the mean width would be 5.2%. The fitted force constants give no imaginary phonon.", "The solution itself came to 1.39 W/(m K), as a mean over directions. That and the figures below may be far off, and count as no values. In our tests, crystals that were too anharmonic mostly came out at 0.4 to 0.9 times their measured conductivities, but CuI at 4 times. The force constants were fitted to the forces in 142 randomly displaced supercells, with Born charges found by perturbation theory with r²SCAN.", "By direction, the solution came to 1.43 W/(m K) along a, 1.37 along b and 1.37 along c, and its principal values are 1.27, 1.38 and 1.51. The lowest lies 42° from c.", "The heat capacity is 2.98 MJ/(m³ K). In displacements as large as classical thermal motion's, the cubic forces are 20% of the harmonic ones. The strongest bonds set that figure, which says little of a loosely held atom. Over all the modes, most of which carry little heat, the phonons' widths are on average 8.4% of their frequencies, and would be 5.2% without four-phonon scattering. Four-phonon collisions make 26% of the scattering of those that carry the heat.", "Half of the heat is carried by phonons below 62 cm⁻¹, and nine tenths below 571, in a spectrum that reaches 1145 and whose widest gap runs from 717 to 855. Half is carried by free paths of over 3.8 nm, in modes that hold 0.84% of the heat capacity. Half is carried by phonons that are faster than 3.0 km/s, and half by those that live longer than 1.3 ps. These medians follow whichever modes still carry the heat, so more scattering can raise them.", "By frequency, in steps of 100 cm⁻¹ from zero, the shares of the heat are 68, 6, 5, 4, 5, 2, 0, 0, 1 and 3%, with 5% above 1000. By branch, counted from the lowest at each wavevector, the first 6 carry 26, 27, 9, 5, 1 and 0%, and the other 66 together 31%.", "These are the 8 modes with the largest shares of the heat on this mesh of 245 wavevectors, each with its number of equivalent wavevectors, its frequency, speed and lifetime, and their joint share: branch 2 at q = (0, 1/7, 0), ×2, 32 cm⁻¹, 4.0 km/s, 9.4 ps, 3.9%; branch 2 at q = (1/7, 0, 0), ×2, 36 cm⁻¹, 3.8 km/s, 6.1 ps, 2.9%; branch 1 at q = (0, 1/7, 0), ×2, 25 cm⁻¹, 4.1 km/s, 6.7 ps, 2.9%; branch 1 at q = (1/7, 0, 0), ×2, 25 cm⁻¹, 3.2 km/s, 7.5 ps, 2.4%; branch 2 at q = (0, 0, 1/5), ×2, 27 cm⁻¹, 3.3 km/s, 7.9 ps, 2.3%; branch 1 at q = (0, 0, 1/5), ×2, 21 cm⁻¹, 4.0 km/s, 4.1 ps, 1.8%; branch 3 at q = (0, 1/7, 0), ×2, 42 cm⁻¹, 5.3 km/s, 2.4 ps, 1.7%; branch 2 at q = (1/7, 1/7, 0), ×2, 39 cm⁻¹, 3.2 km/s, 5.4 ps, 1.4%. The modes nearest Γ also stand for the longer waves that the mesh misses, so their shares, and those of the lowest frequencies, depend on the mesh. The four-phonon rates are sampled at random, so the lifetime and share of a mode that is scattered mostly that way can be far off.", "It would be 23% higher without four-phonon scattering, the same with one isotope of each element, and the same by relaxation times, which treat every collision as resisting the flow. Tunnelling between modes gives 47% of it, or 0.65 W/(m K), which is left out of the shares of the heat above. Our own correction for the longest sound waves, which phono3py's mesh samples poorly, gives 8% of the conductivity. In grains of 100 nm, whose walls scatter every phonon, it is 1.32 W/(m K), or 95% as much. That includes 0.65 W/(m K) of tunnelling, which was calculated again with the walls' scattering added to the modes' widths. Of the heat in those grains, tunnelling aside, half is carried below 68 cm⁻¹ and nine tenths below 862, and the lowest three branches carry 59%. With tunnelling, the conductivity within such a grain is 1.36 W/(m K) along a, 1.30 along b and 1.32 along c. Tunnelling isn't calculated again for the mean values without four-phonon scattering and with one isotope of each element, but is held at 0.65 W/(m K).", "By the fitted force constants, the lowest optical mode at Γ is 58 cm⁻¹, with 46% of its kinetic energy on O (18% on O1 and 10% on O5), 35% on Hf and 14% on Na (13% on Na1); and the lowest mode of the waves that double the cell, at q = (1/2, 1/2, 0), is 36 cm⁻¹, with 44% of its kinetic energy on O (11% on O5), 36% on Hf and 16% on Na (15% on Na1). Under 40 cm⁻¹ the fit can be off by tens of cm⁻¹, and can hide a weak instability. A mode can be low because its atoms are heavy, so these shares needn't show which atom is held most loosely.", "At 600 K its phonons are strongly damped. Heat then also shifts their frequencies, which is left out, and can change the value by a third or more.", "A separate calculation of its harmonic spectrum, by frozen waves, found no imaginary mode at its own wavevectors."]}, "run_times": {"this_property": ["Drawing of randomly displaced supercells: 4 s on 4 vCPUs (AMD EPYC).", "r²SCAN single point, 142 runs: from 6 s (72 atoms, 4 k-points) to 31 s (120 atoms, 6 k-points) on 16 vCPUs, summing to 30 min.", "r²SCAN single point, 4 runs: from 19 s to 21 s (both of those: 96 atoms, 2 k-points) on 4 vCPUs (AMD EPYC), summing to 78 s.", "r²SCAN DFPT permittivity and Born charges with their ground state (24 atoms, 45 k-points, further k-points of its own for the field's response): 23 s on 16 vCPUs (AMD EPYC).", "phono3py and FourPhonon, phonon Boltzmann transport with three-phonon scattering and randomly sampled four-phonon processes, after a fit of force constants to given forces (24 atoms, 245 three-phonon q-points): 19 min on 16 vCPUs (Intel Xeon).", "Together these used 13 vCPU-hours."]}}